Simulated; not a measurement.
{"material": "Ni2CuSb", "space_group": "Fm-3m (225)", "method": "Plane-wave PAW DFT in our DFT code, on a perfect, fully ordered crystal, which may really be disordered, or stable only at another pressure or temperature. The main method, r²SCAN, relaxed it at 0 K within its space group, and searched its primitive cell for a lower electronic or magnetic state. Its Fermi surface is in r²SCAN, PBEsol, LAK (the meta-GGA of Lebeda, Aschebrock and Kümmel), HSE06 and r²SCAN with spin–orbit coupling, all from that structure and any moments, with no further search. Spin–orbit coupling is left out unless it's named. The interpolated bands were cut into sheets at a row of energies, for a thermal mean at 295 K, and Chambers's formula was summed over the electrons' semiclassical orbits on them, without magnetic breakdown. Except in any section on phonons, the scattering isn't calculated. Every state is assumed to have either the same mean free path λ or the same relaxation time, whose size then cancels from the weak-field Hall coefficient.", "definitions": "The Hall tensor R is that of E = (R B) × J, and is negative for electrons. Its mean is a third of its trace. The Hall density is 1/|eR|, from that mean, and counts the carriers only for a single round pocket. ρλ is the resistivity times an equal path, and its mean is that of the mean conductivity. The Hall mobility is the size of the mean R over the mean resistivity, so in an anisotropic metal it mixes directions. It's left out where the anisotropy is extreme, or puts it above the mobility for every choice of axes. The ballistic conductance is per area of the named plane. x lies along a, y in the plane of a and b, and z at right angles to both.", "tests": "Our tests, as shares of a Hall tensor's largest component (or of 0.5e-10 m³/C, if that is more), for assumed scattering: in the main method, finer meshes and sheets moved about 4,000 metals' tensors at 0 K by a median 0.3%, about one in 100 by over 10%, and the worst by 56%. Our own sum over the triangles stands in for the orbits where the usual sheets failed, where ρλ differs over tenfold between directions, or where the tensors at 0 and 295 K lie very far apart. In PBEsol, VASP with BoltzTraP2 repeated 131 cells of up to 8 atoms within a median 2.5% for equal paths and 5% for equal times, though a tenth were over about 20% off, and the worst 73%. The finer settings moved the mean transverse magnetoresistance at 100 T nm by a median 0.3% of itself and up to 20%, where it's over 0.001%. HSE06's k-mesh is twice as coarse as the others', and neither it nor the phonons' meshes were tested.", "lab_check": "Our Hall coefficients missed their lab check, which was fixed beforehand for equal paths. In 15 nonmagnetic compounds at room temperature, two of them silicides and none an aluminide, the main method's differed from the measured ones by a median 59%, with one sign wrong, and 5 of 14 elements' signs were wrong too. For equal times the compounds' differed by 57%, with no sign wrong. With the phonons' own scattering they differed by 39%, with no sign wrong, in the 14 that gave a value. Most of the measurements are of films or were read off figures, and three doubtful ones were left out. Other studies of three of our worst misses, which we looked for only afterwards, differ from those used by up to tenfold and lie nearer to ours, so these figures may overstate our errors up to twofold.", "doubts": ["Some of these results are doubtful; see the notes after them."], "with_the_phonons'_scattering": {"method": "The linearised Boltzmann equation was solved at 295 K, at each functional's own 0 K lattice and without spin–orbit coupling, with harmonic phonons and their couplings from density-functional perturbation theory. It leaves out thermal expansion, anharmonicity, defects and all other scattering. The mean free path is ρλ over the resistivity, averaged over three axes.", "no_result": {"r²SCAN": "Its harmonic phonons have imaginary modes, of up to 3.9i meV, beside which the scattering has no converged value.", "PBEsol": "Its harmonic phonons have imaginary modes, of up to 5.1i meV, beside which the scattering has no converged value.", "RPBE": "Its harmonic phonons have imaginary modes, of up to 4.6i meV, beside which the scattering has no converged value."}}, "Hall_coefficient_at_295_K_for_assumed_scattering_1e-10_m3_C": {"r²SCAN": {"equal_mean_free_paths": 0.563, "equal_relaxation_times": 0.367}, "PBEsol": {"equal_mean_free_paths": 0.548, "equal_relaxation_times": 0.309}, "LAK": {"equal_mean_free_paths": 0.578, "equal_relaxation_times": 0.437}, "HSE06": {"equal_mean_free_paths": 0.581, "equal_relaxation_times": 0.411}, "r²SCAN with spin–orbit coupling": {"equal_mean_free_paths": 0.563, "equal_relaxation_times": 0.388}}, "its_mean_for_equal_paths": {"sign": "All 5 methods with a value have it positive, though they share that assumption.", "range_across_methods_1e-10_m3_C": 0.033, "as_percent_of_their_mean_size": 5.8}, "from_that_mean": {"r²SCAN": {"sign": "as of holes", "Hall_density_1e22_per_cm3": 11.1, "Hall_density_per_atom": 1.44, "Hall_mobility_for_each_nm_of_path_cm2_V_s": 0.74}, "PBEsol": {"sign": "as of holes", "Hall_density_1e22_per_cm3": 11.4, "Hall_density_per_atom": 1.48, "Hall_mobility_for_each_nm_of_path_cm2_V_s": 0.718}, "LAK": {"sign": "as of holes", "Hall_density_1e22_per_cm3": 10.8, "Hall_density_per_atom": 1.4, "Hall_mobility_for_each_nm_of_path_cm2_V_s": 0.762}, "HSE06": {"sign": "as of holes", "Hall_density_1e22_per_cm3": 10.7, "Hall_density_per_atom": 1.4, "Hall_mobility_for_each_nm_of_path_cm2_V_s": 0.76}, "r²SCAN with spin–orbit coupling": {"sign": "as of holes", "Hall_density_1e22_per_cm3": 11.1, "Hall_density_per_atom": 1.44, "Hall_mobility_for_each_nm_of_path_cm2_V_s": 0.738}}, "by_band_in_r²SCAN_for_equal_paths": {"about": "The bands near the Fermi level, upwards in energy, but for those with next to no part. Two that a screw axis sticks together on a face of the zone count as one.", "bands": [{"percent_of_the_conductivity": 16.5, "part_of_the_mean_Hall_coefficient_1e-10_m3_C": 0.381}, {"percent_of_the_conductivity": 41.6, "part_of_the_mean_Hall_coefficient_1e-10_m3_C": 0.281}, {"percent_of_the_conductivity": 41.9, "part_of_the_mean_Hall_coefficient_1e-10_m3_C": -0.099}]}, "magnetoresistance": {"about": "The rise of the resistivity in a field, in % and to no finer than 0.001, for equal paths. It depends only on the field times the path. A mean is over fields and currents along x, y and z. These values have no lab check.", "transverse_mean": {"r²SCAN": {"100 T nm": 0.43, "1000 T nm": 14.0}, "PBEsol": {"100 T nm": 0.39, "1000 T nm": 14.0}, "LAK": {"100 T nm": 0.5, "1000 T nm": 14.0}, "HSE06": {"100 T nm": 0.41, "1000 T nm": 13.0}, "r²SCAN with spin–orbit coupling": {"100 T nm": 0.39, "1000 T nm": 13.0}}, "longitudinal_mean": {"r²SCAN": {"100 T nm": 0.18, "1000 T nm": 7.0}, "PBEsol": {"100 T nm": 0.2, "1000 T nm": 7.4}, "LAK": {"100 T nm": 0.17, "1000 T nm": 6.5}, "HSE06": {"100 T nm": 0.15, "1000 T nm": 6.6}, "r²SCAN with spin–orbit coupling": {"100 T nm": 0.18, "1000 T nm": 6.9}}}, "Fermi_surface": {"r²SCAN": {"rho_lambda_1e-16_ohm_m2": 7.61, "mean_speed_1e5_m_s": 6.93, "ballistic_conductance_1e15_S_m2": {"(001)": 1.0, "(110)": 0.973, "(111)": 0.986}}, "PBEsol": {"rho_lambda_1e-16_ohm_m2": 7.64, "mean_speed_1e5_m_s": 6.46, "ballistic_conductance_1e15_S_m2": {"(001)": 0.997, "(110)": 0.971, "(111)": 0.98}}, "LAK": {"rho_lambda_1e-16_ohm_m2": 7.58, "mean_speed_1e5_m_s": 7.08, "ballistic_conductance_1e15_S_m2": {"(001)": 1.01, "(110)": 0.976, "(111)": 0.991}}, "HSE06": {"rho_lambda_1e-16_ohm_m2": 7.64, "mean_speed_1e5_m_s": 9.54, "ballistic_conductance_1e15_S_m2": {"(001)": 0.993, "(110)": 0.967, "(111)": 0.989}}, "r²SCAN with spin–orbit coupling": {"rho_lambda_1e-16_ohm_m2": 7.62, "mean_speed_1e5_m_s": 6.88, "ballistic_conductance_1e15_S_m2": {"(001)": 0.998, "(110)": 0.971, "(111)": 0.984}}}, "at_0_K": {"Hall_coefficient_1e-10_m3_C": {"r²SCAN": {"equal_mean_free_paths": 0.562, "equal_relaxation_times": 0.364}}, "largest_change_of_a_component_with_finer_meshes_and_sheets_in_r²SCAN": {"equal_mean_free_paths": {"1e-10_m3_C": 0.001, "percent_of_the_largest_component": 0.1}, "equal_relaxation_times": {"1e-10_m3_C": 0.0, "percent_of_the_largest_component": 0.1}}}, "copper_calculated_likewise": {"Hall_coefficient_at_295_K_1e-10_m3_C": {"with_the_phonons'_scattering": {"r²SCAN": -0.399, "PBEsol": -0.389, "RPBE": -0.477}, "equal_mean_free_paths": {"r²SCAN": -0.357, "PBEsol": -0.358, "LAK": -0.35, "HSE06": -0.375}, "equal_relaxation_times": {"r²SCAN": -0.452, "PBEsol": -0.453, "LAK": -0.444, "HSE06": -0.472}}, "transverse_magnetoresistance_at_100_T_nm_percent": {"r²SCAN": 0.027, "PBEsol": 0.027, "LAK": 0.027, "HSE06": 0.028}}, "structure_in_r²SCAN": {"conventional_cell": {"lengths_A": [5.9243, 5.9243, 5.9243], "angles_deg": [90.0, 90.0, 90.0]}, "primitive_vectors_A": [[0.0, 2.9622, 2.9622], [2.9622, 0.0, 2.9622], [2.9622, 2.9622, 0.0]], "fractional_sites": [["Ni", 0.25, 0.25, 0.25], ["Ni", 0.75, 0.75, 0.75], ["Cu", 0.0, 0.0, 0.0], ["Sb", 0.5, 0.5, 0.5]]}, "notes_on_the_results": {"doubts": ["In HSE06 the program warned of a possible lower state, with a gap or unpaired spins, though true metals can get that warning too. None was searched for.", "Its lattice has imaginary harmonic phonons at 295 K in r²SCAN, PBEsol and RPBE, of up to 5.1i meV. Whether the real crystal keeps this structure wasn't calculated."]}, "run_times": ["r²SCAN relaxation of the crystal, with a search for lower electronic states, in our DFT code (4 atoms): 33 s on 32 vCPUs (AMD EPYC 9755).", "r²SCAN Fermi sheets at 295 K, with their orbits in a magnetic field, in our DFT code (4 atoms): 64 s on 16 vCPUs (Intel Xeon).", "r²SCAN Fermi sheets at 0 K, with their orbits in a magnetic field, in our DFT code, 2 runs (4 atoms): 11 to 15 s each on 16 vCPUs (AMD EPYC, Intel Xeon).", "PBEsol Fermi sheets at 295 K, with their orbits in a magnetic field, in our DFT code (4 atoms): 37 s on 16 vCPUs (AMD EPYC).", "LAK Fermi sheets at 295 K, with their orbits in a magnetic field, in our DFT code (4 atoms): 34 s on 16 vCPUs (AMD EPYC 9R45).", "HSE06 Fermi sheets at 295 K, with their orbits in a magnetic field, in our DFT code (4 atoms): 81 s on 16 vCPUs (AMD EPYC).", "r²SCAN with spin–orbit coupling Fermi sheets at 295 K, with their orbits in a magnetic field, in our DFT code (4 atoms): 97 s on 16 vCPUs (Intel Xeon).", "r²SCAN phonons and their Hall coefficient, in our DFT code (4 atoms): 652 s on 32 vCPUs (AMD EPYC).", "PBEsol relaxation of the crystal, with a search for lower electronic states, in our DFT code (4 atoms): 21 s on 32 vCPUs (AMD EPYC).", "PBEsol phonons and their Hall coefficient, in our DFT code (4 atoms): 542 s on 32 vCPUs (AMD EPYC 9755).", "RPBE relaxation of the crystal, with a search for lower electronic states, in our DFT code (4 atoms): 18 s on 32 vCPUs (AMD EPYC).", "RPBE phonons and their Hall coefficient, in our DFT code (4 atoms): 616 s on 32 vCPUs (Intel Xeon)."]}